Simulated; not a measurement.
{"series": "Competing phases: rutile TiO₂ with n times 1 La for Ti and 1 P for Ti, in the lowest arrangement found, stress-free", "what_changes": "the share", "about": "These values are gathered from the members' own records, and the series may have further members that aren't given here. A pair of members is compared in the methods that have both. The methods disagree on it if two put it in opposite orders, each by more than any stated margin, and it's otherwise too close to tell if one is within that margin. Signs are counted likewise. A percentage is null where the mean size is within the margin. Agreement between methods doesn't show that they're right.", "quantities": [{"quantity": "the anatase phase's energy over the rutile one's, in meV per formula unit", "methods_and_checks": [{"for": ["n = 0"], "about": "DFT in VASP at 0 K, in small ordered cells, from structures that the learned potential PET-MAD proposed. Each functional has its own relaxations, but for HSE06, which is on the r²SCAN+rVV10 structures. Of the checks against measurements that bear on such cells, r²SCAN+rVV10 passed none and missed 1, as the members' records say. Every method here puts undoped anatase, brookite and α-PbO₂-type TiO₂ below rutile, though all three are measured to lie above it."}, {"for": ["n = 1 in 16 formula units, Ti₁₄LaPO₃₂", "n = 1 in 8 formula units, Ti₆LaPO₁₆"], "about": "DFT in VASP at 0 K, in small ordered cells, from structures that the learned potential PET-MAD proposed. Each functional has its own relaxations, but for HSE06, which is on the r²SCAN+rVV10 structures. Of the checks against measurements that bear on such cells, r²SCAN+rVV10 passed none and missed 1, as the members' records say. A doped cell is one arrangement in one shape of cell, either of which can decide the sign of a change. Every method here puts undoped anatase, brookite and α-PbO₂-type TiO₂ below rutile, though all three are measured to lie above it."}], "members": [{"member": "n = 0", "r²SCAN+rVV10": -4.3, "PBEsol": -62.8, "LDA": -34.6, "HSE06": -91.3}, {"member": "n = 1 in 16 formula units, Ti₁₄LaPO₃₂", "note": "The rutile cell is partly rebuilt, since its framework has 1 bond that the ideal phase lacks. ", "r²SCAN+rVV10": -6.2, "PBEsol": -59.7, "LDA": -36.2, "HSE06": -90.5}, {"member": "n = 1 in 8 formula units, Ti₆LaPO₁₆", "note": "As the cell repeats, its added La and P atoms form endless rows of sites under 4.7 Å apart. The rutile cell is partly rebuilt, since its framework has 3 bonds that the ideal phase lacks. The anatase cell ends in another form in PBEsol than in the LDA, so their values are for different structures, in which some distances differ by about 0.5 Å or more, even at one volume. From some starts the learned potential relaxed the anatase cell into another structure, which it put about 94 meV per formula unit lower, so that cell is probably only metastable. The anatase cell is partly rebuilt, since in r²SCAN+rVV10, PBEsol and the LDA its framework has 2 bonds that the ideal phase lacks.", "r²SCAN+rVV10": -22.7, "PBEsol": -48.1, "LDA": -27.9, "HSE06": -71.9}], "agreement": {"margin": 1.5, "all methods": {"on_each_member's_sign": {"agree": 3, "disagree": 0}, "on_each_pair's_order": {"agree": 0, "disagree": 3}}, "PBEsol against r²SCAN+rVV10": {"on_each_member's_sign": {"agree": 3, "disagree": 0}, "on_each_pair's_order": {"agree": 0, "disagree": 3}, "mean_difference": -45.8, "mean_absolute_difference_as_percent_of_the_mean_size": 413.9, "mean_absolute_difference_in_changes_between_members_as_percent_of_their_mean_size": 179.9}, "LDA against r²SCAN+rVV10": {"on_each_member's_sign": {"agree": 3, "disagree": 0}, "on_each_pair's_order": {"agree": 1, "disagree": 2}, "mean_difference": -21.8, "mean_absolute_difference_as_percent_of_the_mean_size": 197.3, "mean_absolute_difference_in_changes_between_members_as_percent_of_their_mean_size": 136.4}, "HSE06 against r²SCAN+rVV10": {"on_each_member's_sign": {"agree": 3, "disagree": 0}, "on_each_pair's_order": {"agree": 0, "disagree": 2, "too_close_to_tell": 1}, "mean_difference": -73.5, "mean_absolute_difference_as_percent_of_the_mean_size": 664.2, "mean_absolute_difference_in_changes_between_members_as_percent_of_their_mean_size": 205.4}}}, {"quantity": "the α-PbO₂-type phase's energy over the rutile one's, in meV per formula unit", "methods_and_checks": [{"for": ["n = 0"], "about": "DFT in VASP at 0 K, in small ordered cells, from structures that the learned potential PET-MAD proposed. Each functional has its own relaxations, but for HSE06, which is on the r²SCAN+rVV10 structures. Of the checks against measurements that bear on such cells, r²SCAN+rVV10 passed none and missed 1, as the members' records say. Every method here puts undoped anatase, brookite and α-PbO₂-type TiO₂ below rutile, though all three are measured to lie above it."}, {"for": ["n = 1 in 16 formula units, Ti₁₄LaPO₃₂", "n = 1 in 8 formula units, Ti₆LaPO₁₆"], "about": "DFT in VASP at 0 K, in small ordered cells, from structures that the learned potential PET-MAD proposed. Each functional has its own relaxations, but for HSE06, which is on the r²SCAN+rVV10 structures. Of the checks against measurements that bear on such cells, r²SCAN+rVV10 passed none and missed 1, as the members' records say. A doped cell is one arrangement in one shape of cell, either of which can decide the sign of a change. Every method here puts undoped anatase, brookite and α-PbO₂-type TiO₂ below rutile, though all three are measured to lie above it."}], "members": [{"member": "n = 0", "r²SCAN+rVV10": -26.6, "PBEsol": -22.4, "LDA": -28.5, "HSE06": -6.2}, {"member": "n = 1 in 16 formula units, Ti₁₄LaPO₃₂", "note": "The rutile cell is partly rebuilt, since its framework has 1 bond that the ideal phase lacks. The α-PbO₂-type cell is partly rebuilt, since its framework has 2 bonds that the ideal phase lacks.", "r²SCAN+rVV10": -65.5, "PBEsol": -49.9, "LDA": -68.9, "HSE06": -40.4}, {"member": "n = 1 in 8 formula units, Ti₆LaPO₁₆", "note": "As the cell repeats, its added La and P atoms form endless rows of sites under 4.7 Å apart. The rutile cell is partly rebuilt, since its framework has 3 bonds that the ideal phase lacks. The α-PbO₂-type cell ends in a different form in each functional, so their values are for different structures, in which some distances differ by about 1.2 Å or more, even at one volume. From one start the LDA relaxed the α-PbO₂-type cell into another structure, 49 meV per formula unit lower. From some starts the learned potential relaxed the α-PbO₂-type cell into another structure, which it put about 17 meV per formula unit lower, so that cell is probably only metastable. The α-PbO₂-type cell is partly rebuilt, since in r²SCAN+rVV10 and the LDA its framework has 2 bonds that the ideal phase lacks. The α-PbO₂-type cell is partly rebuilt, since in PBEsol its framework has 3 bonds that the ideal phase lacks. HSE06's energy for the α-PbO₂-type cell isn't for the form that r²SCAN+rVV10 kept, but for another of that functional's relaxed forms, which HSE06 puts 48 meV per formula unit lower. ", "r²SCAN+rVV10": -47.8, "PBEsol": -22.0, "LDA": -57.3, "HSE06": -41.9}], "agreement": {"margin": 1.5, "all methods": {"on_each_member's_sign": {"agree": 3, "disagree": 0}, "on_each_pair's_order": {"agree": 1, "disagree": 0, "too_close_to_tell": 2}}, "PBEsol against r²SCAN+rVV10": {"on_each_member's_sign": {"agree": 3, "disagree": 0}, "on_each_pair's_order": {"agree": 2, "disagree": 0, "too_close_to_tell": 1}, "mean_difference": 15.2, "mean_absolute_difference_as_percent_of_the_mean_size": 32.6, "mean_absolute_difference_in_changes_between_members_as_percent_of_their_mean_size": 55.5}, "LDA against r²SCAN+rVV10": {"on_each_member's_sign": {"agree": 3, "disagree": 0}, "on_each_pair's_order": {"agree": 3, "disagree": 0}, "mean_difference": -4.93, "mean_absolute_difference_as_percent_of_the_mean_size": 10.6, "mean_absolute_difference_in_changes_between_members_as_percent_of_their_mean_size": 19.5}, "HSE06 against r²SCAN+rVV10": {"on_each_member's_sign": {"agree": 3, "disagree": 0}, "on_each_pair's_order": {"agree": 2, "disagree": 0, "too_close_to_tell": 1}, "mean_difference": 17.1, "mean_absolute_difference_as_percent_of_the_mean_size": 36.7, "mean_absolute_difference_in_changes_between_members_as_percent_of_their_mean_size": 49.4}}}]}